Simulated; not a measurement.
{"formula": "Sr2ZnO3", "space_group": "Immm", "property": "phonon spectrum", "method": {"name": "harmonic phonons by finite displacements in r²SCAN", "program": "Our DFT code for the forces and phonopy 4.13 for the interpolation, with our own scripts for the force constants and sums", "known_error": "In our tests of r²SCAN, 11 of 136 crystals with a measured structure had an imaginary mode, and in 7 crystals whose lowest mode was at 20i to 73i cm⁻¹, VASP's lay within 9 cm⁻¹ of it."}, "notes": ["The force constants are from frozen waves at 12 distinct wavevectors, on a superlattice that is at least 10 Å across.", "The LO–TO splitting is from Born charges and ε∞ found by perturbation theory in our DFT code with r²SCAN.", "The optical frequencies at Γ are without the shift of the longitudinal modes.", "The zone's boundary is listed only where a wave doubles the cell.", "The dispersion's lines are in the reciprocal axes of the conventional cell, and run from Γ up to the wave that doubles the primitive cell. A point with * is interpolated, which is least sure for the lowest branches, and can make a real mode imaginary. At ζ = 0 the longitudinal modes have their shift for that direction.", "A negative frequency is an imaginary one.", "Wavevectors q are in the reciprocal axes of the conventional cell.", "The remaining notes are on the crystal's structure and ground state.", "The gap of an oxide of Zn, Cd, In or tetravalent Sn in r²SCAN is often half the real one."], "caution": "Some of these results are doubtful; see the notes after them.", "structure": {"cell": {"a": 3.478, "b": 3.977, "c": 12.941}, "sites": [["Sr", "4i", 0, 0, 0.3501], ["Zn", "2a", 0, 0, 0], ["O", "2d", 0.5, 0, 0.5], ["O", "4i", 0, 0, 0.1571]], "relaxed_in": "r²SCAN", "starting_structure": "a calculated one from the Open Quantum Materials Database"}, "values": {"has_imaginary_modes": true, "most_imaginary_frequency_cm-1": -69, "most_imaginary_at": "Γ", "highest_frequency_cm-1": 603, "optical_frequencies_at_gamma_cm-1": [-69, 112, 130, 146, 167, 182, 197, 205, 251, 269, 302, 307, 445, 456, 532], "highest_longitudinal_frequency_at_gamma_cm-1": 593, "frequencies_at_zone_boundary_cm-1": {"q = (0, 0, 1)": [13, 72, 87, 96, 96, 142, 144, 149, 171, 172, 191, 248, 282, 289, 411, 492, 517, 532], "q = (0, 1/2, 1/2)": [80, 102, 107, 115, 131, 148, 169, 187, 210, 220, 228, 229, 266, 271, 378, 460, 462, 586], "q = (1/2, 0, 1/2)": [101, 109, 111, 132, 136, 136, 163, 206, 210, 231, 297, 302, 322, 337, 374, 432, 445, 527], "q = (1/2, 1/2, 0)": [106, 134, 134, 150, 158, 172, 177, 185, 189, 214, 252, 284, 286, 301, 333, 388, 404, 568]}, "dispersion_cm-1": {"(ζ, 0, 0)": {"ζ = 0": [-48, 0, 0, 0, 112, 130, 158, 167, 182, 197, 205, 269, 302, 307, 420, 445, 456, 532], "ζ = 1/4*": [64, 66, 105, 123, 139, 151, 154, 156, 202, 203, 272, 275, 301, 318, 395, 439, 459, 534], "ζ = 1/2": [105, 109, 111, 130, 133, 136, 164, 203, 213, 232, 296, 297, 322, 347, 367, 438, 439, 527], "ζ = 3/4*": [92, 99, 101, 109, 152, 158, 160, 170, 178, 194, 255, 295, 295, 309, 392, 461, 465, 527], "ζ = 1": [13, 72, 87, 96, 96, 142, 144, 149, 171, 172, 191, 248, 282, 289, 411, 492, 517, 532]}, "(0, ζ, 0)": {"ζ = 0": [-69, 0, 0, 0, 112, 130, 146, 178, 182, 197, 205, 251, 302, 307, 422, 445, 456, 593], "ζ = 1/4*": [48, 82, 92, 104, 114, 127, 148, 160, 196, 219, 240, 247, 258, 352, 359, 445, 454, 593], "ζ = 1/2": [80, 108, 108, 110, 129, 143, 172, 189, 207, 228, 230, 235, 244, 273, 399, 434, 473, 586], "ζ = 3/4*": [62, 65, 87, 91, 126, 155, 174, 180, 187, 195, 213, 243, 251, 267, 416, 419, 486, 603], "ζ = 1": [13, 72, 87, 96, 96, 142, 144, 149, 171, 172, 191, 248, 282, 289, 411, 492, 517, 532]}, "(0, 0, ζ)": {"ζ = 0": [-69, 0, 0, 0, 112, 130, 146, 167, 182, 197, 213, 251, 269, 302, 417, 456, 532, 539], "ζ = 1/4*": [-62, 17, 26, 39, 111, 127, 146, 167, 181, 194, 210, 251, 270, 301, 416, 460, 532, 537], "ζ = 1/2": [-42, 38, 50, 77, 106, 119, 147, 169, 178, 185, 201, 249, 273, 297, 413, 471, 531, 532], "ζ = 3/4*": [-16, 61, 72, 100, 107, 112, 148, 168, 171, 173, 194, 248, 278, 293, 412, 484, 523, 532], "ζ = 1": [13, 72, 87, 96, 96, 142, 144, 149, 171, 172, 191, 248, 282, 289, 411, 492, 517, 532]}}, "density_of_states": {"bin_width_cm-1": 40, "percent_of_modes": [0, 3, 13, 17, 14, 11, 11, 7, 3, 5, 6, 5, 0, 2, 4, 0], "percent_imaginary": 0.1}, "mean_frequency_cm-1": null, "zero_point_energy_meV_per_atom": null, "vibrational_entropy_J_per_K_mol_atoms": null, "isochoric_heat_capacity_J_per_K_mol_atoms": null}, "ground_state": {"method": "r²SCAN", "program": "our DFT code", "energy_above_hull_meV_per_atom": 90, "magnetic_order": "none"}, "notes_on_the_results": {"notes": ["There are imaginary modes at 2 of the 12 wavevectors that were calculated. The lowest calculated mode is 69i cm⁻¹ at Γ. It has 99% of its kinetic energy on O, and moves the atoms mostly along a. O moves furthest. So the crystal would distort at 0 K, unless zero-point motion prevents it. Heat can make such a structure stable, which harmonic phonons can't show.", "The sums over the modes don't count as values, since they need every mode to be real. With every imaginary mode, which is 0.1% of all, taken as a real one of the same size, the sums over the zone give a mean frequency of 244 cm⁻¹, a zero-point energy of 45.4 meV per atom, and at 298 K an entropy of 26.3 and a heat capacity of 21.8 J/(K·mol of atoms).", "The remaining notes are on the crystal's structure and ground state.", "Another structure of this formula, one built by analogy with a form of Sr₂ZnS₃, in space group Pnma, lies 85 meV per atom below the crystal."]}, "run_times": {"this_property": ["Our DFT code, r²SCAN single point, 33 runs: from 14 s (6 atoms, 256 k-points) to 28 s (12 atoms, 128 k-points) on 4 vCPUs (AMD EPYC), summing to 12 min.", "Our DFT code, r²SCAN single point, 33 runs (24 atoms, 64 k-points): 13 to 20 s each on 16 vCPUs (AMD EPYC), summing to 8.7 min.", "Our DFT code, r²SCAN DFPT permittivity and Born charges with their ground state (6 atoms, 243 k-points, further k-points of its own for the field's response): 22 s on 16 vCPUs (AMD EPYC).", "phonopy, phonon spectrum and thermal properties from given force constants (6 atoms): 3 s on 4 vCPUs (AMD EPYC).", "phonopy, phonon density of states from given force constants (6 atoms): 3 s on 4 vCPUs (AMD EPYC).", "phonopy, phonon dispersion from given force constants (6 atoms): 2 s on 4 vCPUs (AMD EPYC).", "Together these used 3.2 vCPU-hours."]}}